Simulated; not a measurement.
{"formula": "MnFe5Pt6", "space_group": "Cmmm", "property": "plasma frequency and Fermi velocity", "method": {"name": "r²SCAN", "program": "The DFT code and BoltzTraP2 26.3.1", "known_error": "In our tests on 28 metals, its plasma frequencies missed the measured ones by 13% in the median and were mostly too high, most of all in the magnets Fe and FeSn, at 1.7 and 2.6 times the measured."}, "notes": ["The sums over the Fermi surface are at 300 K, without spin–orbit coupling, averaged over magnetic domains. The plasma frequency is Drude's, unscreened. All electrons are taken to have one mean free path λ, which isn't calculated. Correlations that make electrons heavier are left out.", "These are the figures of the magnetic order that is given, and can change much with that order.", "The remaining notes are on the crystal's structure and ground state.", "r²SCAN puts the magnetic metals Cr, Fe and Co too low in energy beside many of their compounds, so one that has been made can seem unstable, most of all where that element is among its competing phases.", "r²SCAN can give a metal moments that are too large, or that the real one lacks, and can choose the wrong order."], "caution": "Some of these results are doubtful; see the notes after them.", "structure": {"cell": {"a": 3.926, "b": 11.77, "c": 7.29}, "sites": [["Mn", "2a", 0, 0, 0], ["Fe", "2d", 0, 0, 0.5], ["Fe", "4i", 0, 0.3273, 0], ["Fe", "4j", 0, 0.334, 0.5], ["Pt", "4l", 0, 0.5, 0.251], ["Pt", "8n", 0, 0.1668, 0.2531]], "relaxed_in": "r²SCAN", "starting_structure": "a calculated one from the Alexandria database"}, "values": {"plasma_frequency_eV": 3.82, "rms_fermi_velocity_1e5_m_per_s": 4.01, "resistivity_times_mean_free_path_1e-16_ohm_m2": 14.8, "lowest_plasma_frequency_eV": 3.71, "highest_plasma_frequency_eV": 4.03, "resistivity_times_mean_free_path_along_best_axis_1e-16_ohm_m2": 14.2, "resistivity_times_mean_free_path_along_worst_axis_1e-16_ohm_m2": 15.4}, "ground_state": {"method": "r²SCAN", "program": "dft", "energy_above_hull_meV_per_atom": 21, "magnetic_order": "antiferromagnetic"}, "notes_on_the_results": {"notes": ["The plasma frequency is 4.03 eV along c, 3.72 along b and 3.71 along a, with a root mean square of 3.82. On their own k-mesh, these sums have 0.49 states per eV and atom at the Fermi level.", "The resistivity times λ is 14.2 × 10⁻¹⁶ Ω m² along c, 15.1 along b and 15.4 along a, with a harmonic mean of 14.8.", "A check of the slopes at some points suggests that the interpolation makes the plasma frequency about 3% too low.", "The remaining notes are on the crystal's structure and ground state.", "In its magnetic order, a distortion strains the crystal by up to 0.9% and shifts atoms by up to 0.07 Å, which is averaged out in the structure that is given."]}, "run_times": {"this_property": ["r²SCAN single point with band energies, 72 runs (24 atoms, 280 k-points, spin-polarised): from 64 s (bands at 176 k-points) to 7.2 min (bands at 160 k-points) on 16 vCPUs, summing to 3.9 h.", "BoltzTraP2, band interpolation and Boltzmann transport, 4 runs (24 atoms): from 3 s (24 bands, 78 irreducible k-points) to 12 s (26 bands, 1,262 irreducible k-points) on 4 vCPUs (AMD EPYC), summing to 26 s.", "BoltzTraP2, band interpolation and Boltzmann transport, 2 runs (24 atoms, 26 bands): 39 s (3,528 irreducible k-points) and 4.1 min (9,800 irreducible k-points) on 32 vCPUs (AMD EPYC).", "Together these used 65 vCPU-hours."]}}